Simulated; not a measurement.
{"step": "CH3CH2I* → CH3CHI* + H*", "face": "Co(0001)", "about": "Part of a network of reactions for the thermal atomic layer deposition of Co on itself. The slab was cut from the crystal at rev-vdW-DF2's lattice (a = 2.478, c = 4.003 Å), and is 6.0 Å thick, with its lowest 50% of atoms held. It's a magnet in rev-vdW-DF2, with up to 1.7 μB on an atom, and the learned potentials that proposed its structures take no spin. In rev-vdW-DF2's tests of this slab with Cl, CO and an adatom, a finer k-mesh than the energies' moved an energy of adsorption by up to 0.02 eV (1.2%), a wider cell (where the site was the same) by 0.01 eV (0.7%), and more held layers by 0.02 eV (0.9%), where the percentages are of those energies' mean size. r²SCAN+rVV10 makes the clean slab a stronger magnet than rev-vdW-DF2 does (1.80 μB an atom against 1.67), and can stand apart on it: counted from CH₄ and H₂, it puts a C atom 0.67 eV higher, against at most 0.13 on the pure metals without spin.", "method": "Plane-wave PAW DFT in our DFT code. rev-vdW-DF2 made the structures and vibrations, from starts that learned potentials proposed, and r²SCAN+rVV10, optB88-vdW and RPBE are single points on those structures. optB88-vdW is close kin to rev-vdW-DF2, so their agreement shows little, and RPBE has no dispersion, so it binds large fragments too weakly. A star marks what is adsorbed. Each fragment is alone in its cell on a clean face, where a film that grows is crowded and rough. Energies are electronic, with no zero-point energy unless they say so. The slab is Co64, with its lowest 32 atoms held, in a cell of 0.85 nm² by 25 Å, with a dipole correction. Its k-mesh is 2×2 shifted for structures and 3×3 shifted for energies, which are extrapolated from a Gaussian smearing of 0.2 eV. Each energy had a search for lower electronic states. rev-vdW-DF2's also tested for a magnet, and the other methods have spin only where it found one. Wavenumbers are with the slab held still, so by the reduced mass the stretch of a bond to one of its atoms is too low, by up to about half where that atom is much the lighter. Reactants and products are each at their lowest found, and apart, from runs that aren't among those timed here. Free molecules and solids were relaxed in rev-vdW-DF2 too, in cells and meshes of their own, and each method has one cutoff for them and the slab. Atoms count as bonded within 1.22 times the sum of their covalent radii plus 0.1 Å, and hollows of different stacking aren't told apart.", "search": "The learned potential PET-MAD began 36 scans and 80 guesses with the bonds half made, and refined the lowest. Another learned potential climbed from 32 copies of the lowest tops. DFT tried 2 of the lowest paths, and a lower one may exist. Moves between sites and conformers are taken to be faster than the step. One calculator jumped between all these structures, which is the likely cause of any warning on its trajectory's energy.", "known_errors": ["Against 15 barriers of small molecules on Ru, Rh, Ir and NiAl, derived from measurements (three are those of functionals that match molecular beams, one of them RPBE), the mean absolute error was 0.41 eV (46% of the mean size) in rev-vdW-DF2, 0.50 (55%) in r²SCAN+rVV10, 0.35 (39%) in optB88-vdW and 0.16 (18%) in RPBE. On average rev-vdW-DF2 put the 7 from the gas 0.56 eV (77%) too low, the 5 splittings on the surface 0.29 eV (31%) too low and the 3 recombinations 0.28 eV (22%) too high. In rev-vdW-DF2, 29 differences between them of over 0.2 eV (0.87 on average) were 58% off, and 86% had the right sign. So rev-vdW-DF2 missed our pass mark (0.2 eV and 25%, with differences under 50% off and 85% right in sign). RPBE met it. Trends between faces are barely tested. No measured case had a halogen, a precursor or a large ligand, or was on Mo or a silicide.", "A random 162 steps were searched again on PET-MAD alone, about three times as hard and from another seed. In rev-vdW-DF2 its top was over 0.1 eV lower (about 14% of a typical barrier) in 24, and that much higher in 11. Only 10 of the lower ones were converged saddles that lead to the products, and those were at most 0.5 eV lower.", "As a test of the program alone, VASP made r²SCAN+rVV10 single points on the same structures for 1099 steps of smaller fragments without spin. Its barriers differed from our DFT code's by a mean 0.004 eV (0.6% of their mean size), and by at most 0.03."], "outcome": "On the lowest proposed path DFT couldn't converge this step's saddle, so the barrier is only an estimate, which may be too high or too low. The top is no stationary point: DFT relaxed it with its reacting coordinates held where PET-MAD's path was highest, and with springs on any other bond within the adsorbate that was about to part. ", "in_rev-vdW-DF2": {"apart": {"CH3CH2I*": "I to 2 Co", "H*": "H to 3 Co"}, "at_the_top": {"bonds_to_the_slab_Å": {"I8–Co(s)": [2.6, 2.65]}, "own_bonds_Å": {"C1–H2": 1.1, "C1–H3": 1.1, "C1–H4": 1.1, "C1–C5": 1.5, "C5–H6": 1.1, "C5–H7": 1.13, "C5–I8": 2.27}, "bader_charge_e": 0.08, "bader_charges_e": {"C1": 0.03, "H2": 0.01, "H3": 0.01, "H4": 0.02, "C5": -0.15, "H6": 0.04, "H7": 0.06, "I8": 0.06}, "work_function_eV": {"clean": 5.21, "with_it": 4.0}, "d_band_centre_of_the_bonded_atoms_when_clean_eV": -1.39, "moment_of_the_cell_μB": {"clean": 106.89, "with_it": 106.42}, "largest_move_of_a_slab_atom_Å": 0.06, "wavenumbers_cm-1": "34 45 58 91 100 140 219 234 379 743 908 943 1034 1158 1211 1351 1412 1417 1422 2718 2888 2949 3010 3031", "structure_Å": "C1 0.00 0.00 3.51; H2 -0.29 -0.44 2.54; H3 0.30 -0.81 4.19; H4 -0.91 0.48 3.92; C5 1.08 1.04 3.35; H6 1.48 1.44 4.28; H7 0.81 1.86 2.63; I8 2.92 0.15 2.36; Co(s) 2.25 -0.85 0.06; Co(s) 3.51 1.33 0.06"}}, "notes": ["CH3CHI* has no energy, as it relaxed to CH3CH* + I*.", "Past the top further bonds part, to give CH3C* + 2 H* + I*, so the path doesn't end at the equation's products, and any backward rate follows only from detailed balance.", "No barrier was sought between the gas and its adsorbed state."], "run_times": ["a search for a fragment's poses with the learned potential PET-MAD (72 atoms): 585 s on 16 vCPUs (AMD EPYC).", "a search for a step's saddles with the learned potential PET-MAD (72 atoms): 2,649 s on 16 vCPUs (AMD EPYC).", "rev-vdW-DF2 search for a saddle and its ends in our DFT code, with the learned potential PET-MAD choosing the steps (72 atoms): 18,516 s on 16 vCPUs (Intel Xeon).", "rev-vdW-DF2 relaxation of a slab in our DFT code (64 atoms): 82 s on 16 vCPUs (Intel Xeon).", "rev-vdW-DF2 single point on a slab in our DFT code, with a search for lower electronic states, 3 runs (64 to 72 atoms): 125 to 431 s each on 16 vCPUs (AMD EPYC, Intel Xeon).", "r²SCAN+rVV10 single point on a slab in our DFT code, with a search for lower electronic states, 2 runs (64 to 72 atoms): 301 to 673 s each on 16 vCPUs (AMD EPYC, Intel Xeon).", "optB88-vdW single point on a slab in our DFT code, with a search for lower electronic states, 2 runs (64 to 72 atoms): 136 to 181 s each on 16 vCPUs (AMD EPYC).", "RPBE single point on a slab in our DFT code, with a search for lower electronic states, 2 runs (64 to 72 atoms): 103 to 249 s each on 16 vCPUs (AMD EPYC, Intel Xeon).", "searches for saddles and their ends with a learned potential, and not DFT (72 atoms): 6 s on one shared H100.", "rev-vdW-DF2 force constants of an adsorbate by finite differences in our DFT code, 2 runs (72 atoms): 601 to 1,610 s each on 16 vCPUs (AMD EPYC, Intel Xeon)."]}